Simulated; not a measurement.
{"series": "Ions by the loss of Ph from GaPhX2, in the gas", "what_changes": "the ligand X", "about": "These values are gathered from the members' own records, and the series may have further members that aren't given here. A pair of members is compared in the methods that have both. The methods disagree on it if two put it in opposite orders, each by more than any stated margin, and it's otherwise too close to tell if one is within that margin. Signs are counted likewise. A percentage is null where the mean size is within the margin. Agreement between methods doesn't show that they're right.", "quantities": [{"quantity": "the threshold at 0 K of dissociative attachment, with the electron on what is lost, in eV", "methods_and_checks": ["A threshold is the least energy that an electron has to bring for the parts at rest, with no barrier or resonance calculated, and a negative one means that the step gives out energy. Single points in PySCF, in a triple-zeta basis with diffuse functions (quadruple zeta for CCSD(T)), on ωB97X-D3(BJ) structures, with a shared spin–orbit shift and, unless the value is vertical, zero-point energy. A member may never have been made. Each ion has the lowest form that any start reached. Other isomers weren't searched for, and may lie lower. Thresholds of attachment aren't checked against measurements."], "members": [{"member": "e⁻ + GaH2Ph → GaH2 + Ph⁻ (X = H)", "ωB97M-V": 2.59, "PBE0-D3(BJ)": 2.68, "r²SCAN-D4": 2.6, "B2GP-PLYP-D3(BJ)": 2.75, "CCSD(T)": 2.67}, {"member": "e⁻ + GaMe2Ph → GaMe2 + Ph⁻ (X = Me)", "ωB97M-V": 2.62, "PBE0-D3(BJ)": 2.69, "r²SCAN-D4": 2.61, "B2GP-PLYP-D3(BJ)": 2.76, "CCSD(T)": 2.73}, {"member": "e⁻ + GaPhCl2 → GaCl2 + Ph⁻ (X = Cl)", "ωB97M-V": 2.55, "PBE0-D3(BJ)": 2.63, "r²SCAN-D4": 2.55, "B2GP-PLYP-D3(BJ)": 2.71, "CCSD(T)": 2.67}], "agreement": {"margin": 0.05, "all methods": {"on_each_member's_sign": {"agree": 3, "disagree": 0}, "on_each_pair's_order": {"agree": 0, "disagree": 0, "too_close_to_tell": 3}}, "PBE0-D3(BJ) against ωB97M-V": {"on_each_member's_sign": {"agree": 3, "disagree": 0}, "on_each_pair's_order": {"agree": 1, "disagree": 0, "too_close_to_tell": 2}, "mean_difference": 0.08, "mean_absolute_difference_as_percent_of_the_mean_size": 3.1, "mean_absolute_difference_in_changes_between_members_as_percent_of_their_mean_size": null}, "r²SCAN-D4 against ωB97M-V": {"on_each_member's_sign": {"agree": 3, "disagree": 0}, "on_each_pair's_order": {"agree": 1, "disagree": 0, "too_close_to_tell": 2}, "mean_difference": 0.0, "mean_absolute_difference_as_percent_of_the_mean_size": 0.3, "mean_absolute_difference_in_changes_between_members_as_percent_of_their_mean_size": null}, "B2GP-PLYP-D3(BJ) against ωB97M-V": {"on_each_member's_sign": {"agree": 3, "disagree": 0}, "on_each_pair's_order": {"agree": 0, "disagree": 0, "too_close_to_tell": 3}, "mean_difference": 0.153, "mean_absolute_difference_as_percent_of_the_mean_size": 5.9, "mean_absolute_difference_in_changes_between_members_as_percent_of_their_mean_size": null}, "CCSD(T) against ωB97M-V": {"on_each_member's_sign": {"agree": 3, "disagree": 0}, "on_each_pair's_order": {"agree": 1, "disagree": 0, "too_close_to_tell": 2}, "mean_difference": 0.103, "mean_absolute_difference_as_percent_of_the_mean_size": 4.0, "mean_absolute_difference_in_changes_between_members_as_percent_of_their_mean_size": null}}}, {"quantity": "the threshold at 0 K of dissociative ionisation, in eV", "methods_and_checks": ["A threshold is the least energy that an electron has to bring for the parts at rest, with no barrier or resonance calculated, and a negative one means that the step gives out energy. Single points in PySCF, in a triple-zeta basis with diffuse functions (quadruple zeta for CCSD(T)), on ωB97X-D3(BJ) structures, with a shared spin–orbit shift and, unless the value is vertical, zero-point energy. A member may never have been made. Each ion has the lowest form that any start reached. Other isomers weren't searched for, and may lie lower. The check that follows covers only the members that are marked as within it. On 16 measured thresholds of dissociative ionisation (of halomethanes, three hydrides and three carbonyls), ωB97M-V is off by a mean of 0.25 eV (2.1%), which passes the limit of 3% that was set beforehand, as do its trends."], "members": [{"member": "e⁻ + GaH2Ph → GaH2⁺ + Ph + 2 e⁻ (X = H)", "ωB97M-V": 10.67, "PBE0-D3(BJ)": 10.64, "r²SCAN-D4": 10.61, "B2GP-PLYP-D3(BJ)": 10.76, "CCSD(T)": 10.79}, {"member": "e⁻ + GaMe2Ph → GaMe2⁺ + Ph + 2 e⁻ (X = Me)", "ωB97M-V": 9.63, "PBE0-D3(BJ)": 9.52, "r²SCAN-D4": 9.46, "B2GP-PLYP-D3(BJ)": 9.69, "CCSD(T)": 9.8}, {"member": "e⁻ + GaPhCl2 → GaCl2⁺ + Ph + 2 e⁻ (X = Cl)", "ωB97M-V": 11.8, "PBE0-D3(BJ)": 11.73, "r²SCAN-D4": 11.68, "B2GP-PLYP-D3(BJ)": 11.88, "CCSD(T)": 11.91}], "agreement": {"margin": 0.05, "all methods": {"on_each_member's_sign": {"agree": 3, "disagree": 0}, "on_each_pair's_order": {"agree": 3, "disagree": 0}}, "PBE0-D3(BJ) against ωB97M-V": {"on_each_member's_sign": {"agree": 3, "disagree": 0}, "on_each_pair's_order": {"agree": 3, "disagree": 0}, "mean_difference": -0.07, "mean_absolute_difference_as_percent_of_the_mean_size": 0.7, "mean_absolute_difference_in_changes_between_members_as_percent_of_their_mean_size": 3.7}, "r²SCAN-D4 against ωB97M-V": {"on_each_member's_sign": {"agree": 3, "disagree": 0}, "on_each_pair's_order": {"agree": 3, "disagree": 0}, "mean_difference": -0.117, "mean_absolute_difference_as_percent_of_the_mean_size": 1.1, "mean_absolute_difference_in_changes_between_members_as_percent_of_their_mean_size": 5.1}, "B2GP-PLYP-D3(BJ) against ωB97M-V": {"on_each_member's_sign": {"agree": 3, "disagree": 0}, "on_each_pair's_order": {"agree": 3, "disagree": 0}, "mean_difference": 0.0767, "mean_absolute_difference_as_percent_of_the_mean_size": 0.7, "mean_absolute_difference_in_changes_between_members_as_percent_of_their_mean_size": 1.4}, "CCSD(T) against ωB97M-V": {"on_each_member's_sign": {"agree": 3, "disagree": 0}, "on_each_pair's_order": {"agree": 3, "disagree": 0}, "mean_difference": 0.133, "mean_absolute_difference_as_percent_of_the_mean_size": 1.2, "mean_absolute_difference_in_changes_between_members_as_percent_of_their_mean_size": 2.8}}}, {"quantity": "the threshold at 0 K of dissociative attachment, with the electron on what remains, in eV", "methods_and_checks": ["A threshold is the least energy that an electron has to bring for the parts at rest, with no barrier or resonance calculated, and a negative one means that the step gives out energy. Single points in PySCF, in a triple-zeta basis with diffuse functions (quadruple zeta for CCSD(T)), on ωB97X-D3(BJ) structures, with a shared spin–orbit shift and, unless the value is vertical, zero-point energy. A member may never have been made. Each ion has the lowest form that any start reached. Other isomers weren't searched for, and may lie lower. Thresholds of attachment aren't checked against measurements."], "members": [{"member": "e⁻ + GaH2Ph → GaH2⁻ + Ph (X = H)", "ωB97M-V": 2.53, "PBE0-D3(BJ)": 2.47, "r²SCAN-D4": 2.35, "B2GP-PLYP-D3(BJ)": 2.74, "CCSD(T)": 2.6}, {"member": "e⁻ + GaMe2Ph → GaMe2⁻ + Ph (X = Me)", "ωB97M-V": 2.77, "PBE0-D3(BJ)": 2.72, "r²SCAN-D4": 2.57, "B2GP-PLYP-D3(BJ)": 2.89, "CCSD(T)": 2.8}, {"member": "e⁻ + GaPhCl2 → GaCl2⁻ + Ph (X = Cl)", "ωB97M-V": 0.56, "PBE0-D3(BJ)": 0.57, "r²SCAN-D4": 0.46, "B2GP-PLYP-D3(BJ)": 0.74, "CCSD(T)": 0.69}], "agreement": {"margin": 0.05, "all methods": {"on_each_member's_sign": {"agree": 3, "disagree": 0}, "on_each_pair's_order": {"agree": 3, "disagree": 0}}, "PBE0-D3(BJ) against ωB97M-V": {"on_each_member's_sign": {"agree": 3, "disagree": 0}, "on_each_pair's_order": {"agree": 3, "disagree": 0}, "mean_difference": -0.0333, "mean_absolute_difference_as_percent_of_the_mean_size": 2.0, "mean_absolute_difference_in_changes_between_members_as_percent_of_their_mean_size": 3.2}, "r²SCAN-D4 against ωB97M-V": {"on_each_member's_sign": {"agree": 3, "disagree": 0}, "on_each_pair's_order": {"agree": 3, "disagree": 0}, "mean_difference": -0.16, "mean_absolute_difference_as_percent_of_the_mean_size": 8.2, "mean_absolute_difference_in_changes_between_members_as_percent_of_their_mean_size": 4.5}, "B2GP-PLYP-D3(BJ) against ωB97M-V": {"on_each_member's_sign": {"agree": 3, "disagree": 0}, "on_each_pair's_order": {"agree": 3, "disagree": 0}, "mean_difference": 0.17, "mean_absolute_difference_as_percent_of_the_mean_size": 8.7, "mean_absolute_difference_in_changes_between_members_as_percent_of_their_mean_size": 4.1}, "CCSD(T) against ωB97M-V": {"on_each_member's_sign": {"agree": 3, "disagree": 0}, "on_each_pair's_order": {"agree": 3, "disagree": 0}, "mean_difference": 0.0767, "mean_absolute_difference_as_percent_of_the_mean_size": 3.9, "mean_absolute_difference_in_changes_between_members_as_percent_of_their_mean_size": 4.5}}}]}